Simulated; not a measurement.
{"formula": "RbPbPS4", "space_group": "P2_12_12_1", "property": "orbital make-up of the electronic states", "method": {"name": "r²SCAN+rVV10, with Löwdin's projections of the states", "program": "our DFT code", "known_error": "In our tests on 61 crystals, our DFT code and VASP agreed within 0.05 eV on a centre and 1 point on a share nine times in ten, but another choice of orbitals often changes a share by 10 to 60% of itself, and typically moves a centre by 0.1 eV, or by 0.3 for an early metal's d and 0.7 for a metal's p."}, "notes": ["Our DFT code projects the states on free atoms' orbitals, made orthogonal by Löwdin's method, and our own script averages over energy, so counts and shares are approximate.", "A shell's centre is the mean energy of the middle 80% of its filled states, over all its element's atoms, and its marks are the means around their 10% and 90% points. Its count includes its share of the bonds, so a formally empty shell has one too.", "Energies are from the valence-band top, and states are counted down to −17 eV. A shell may have gaps between its marks, so its centre is a mean and needn't be a level. Weight in a distant band can pull a mark far out, and the centre too.", "The shares of the highest filled and the lowest empty state are means over any states that are degenerate with them. Those within 0.3 eV can differ, since a flatter band nearby can outweigh that state.", "The rest of the states lies in shells that aren't named, such as most elements' outer s, or in no orbital, as between the atoms. Most metals' empty p shells aren't projected on, so their neighbours' counts and shares take in part of that weight.", "These states are calculated without spin–orbit coupling, which would split Pb 6p and Rb 4p.", "The remaining notes are on the crystal's structure and ground state.", "The gap in r²SCAN+rVV10 is typically 20 to 30% too narrow, by our tests.", "With spin–orbit coupling a gap in r²SCAN+rVV10 is usually too narrow, so it needn't be nearer the real one than the gap without."], "structure": {"cell": {"a": 6.435, "b": 6.712, "c": 17.191}, "sites": [["Rb", "4a", 0.0114, 0.0045, 0.0423], ["Pb", "4a", 0.2117, 0.5262, 0.7302], ["P", "4a", 0.2191, 0.0114, 0.3476], ["S", "4a", 0.0438, 0.5062, 0.0866], ["S", "4a", 0.098, 0.7502, 0.8745], ["S", "4a", 0.1114, 0.2411, 0.8675], ["S", "4a", 0.1511, 0.0336, 0.2304]], "relaxed_in": "r²SCAN+rVV10", "starting_structure": "a measured one from the Crystallography Open Database"}, "values": {"filled_shells": {"Rb 4p": {"electrons_per_atom": 6.0, "centre_eV": -10.1, "lower_mark_eV": -10.2, "upper_mark_eV": -10.0}, "Pb 6s": {"electrons_per_atom": 2.0, "centre_eV": -6.43, "lower_mark_eV": -8.5, "upper_mark_eV": -0.8}, "Pb 6p": {"electrons_per_atom": 1.4, "centre_eV": null, "lower_mark_eV": null, "upper_mark_eV": -1.2}, "P 3p": {"electrons_per_atom": 2.8, "centre_eV": null, "lower_mark_eV": null, "upper_mark_eV": -4.2}, "S 3p": {"electrons_per_atom": 4.7, "centre_eV": -2.02, "lower_mark_eV": -5.7, "upper_mark_eV": -0.3}}, "shares_within_0.3_eV_of_the_valence_band_top_percent": {"S 3p": 90, "Pb 6s": 6, "Pb 6p": 1, "the rest": 2}, "shares_within_0.3_eV_of_the_conduction_band_bottom_percent": {"Pb 6p": 36, "S 3p": 28, "P 3p": 5, "the rest": 30}, "shares_of_the_highest_filled_state_percent": {"S 3p": 86, "Pb 6s": 11, "Pb 6p": 1, "P 3p": 1, "the rest": 2}, "shares_of_the_lowest_empty_state_percent": {"Pb 6p": 40, "S 3p": 27, "P 3p": 3, "the rest": 30}}, "ground_state": {"method": "r²SCAN+rVV10", "program": "our DFT code", "energy_above_hull_meV_per_atom": 0, "magnetic_order": "none"}, "notes_on_the_results": {"notes": ["Part of Pb 6p lies far down, among the s bands, which pull its lower mark down to −12.2 eV, and can pull its centre too, which comes out at −3.52 eV, so neither is given as a value.", "Part of P 3p lies far down, among the s bands, which pull its lower mark down to −12.6 eV, and can pull its centre too, which comes out at −7.53 eV, so neither is given as a value.", "The highest energy at which Rb 4p holds most of the states is −9.98 eV, and the next band begins 1.25 eV above that."]}, "run_times": {"this_property": ["Our DFT code, r²SCAN+rVV10 single point with density of states (28 atoms, 48 k-points, 324-point k-mesh for the density of states): 2.7 min on 16 vCPUs (AMD EPYC)."]}}